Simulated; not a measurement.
{"property": "hyperfine couplings of a paramagnetic defect, as ESR and ENDOR would see them", "host": "β-Si₃N₄", "formula": "Si3N4", "defect": "B on a site of Si next to a vacancy of N", "symbol": "B_Si–v_N", "charge": 1, "spin_S": "1/2", "lies_on": "site 1 of N's 2 kinds (3 Si at a mean 1.73 Å in the crystal)", "method": "Every coupling is calculated by DFT, and not measured, in the plane-wave PAW program VASP 6.6.1 (a patched build), with the tensors as in Szász, Hornos, Marsman and Gali (Phys. Rev. B 88, 075202). Each is under its method's name: the screened hybrid HSE06; DD-PBE0, an unscreened hybrid with a share of 1/ε∞ = 0.248 of exact exchange (with ε∞ from r²SCAN in our DFT code); the meta-GGA r²SCAN; or the GGA PBEsol. With less exact exchange a trapped carrier tends to spread further. The cell has 168 sites, on r²SCAN's lattice from our DFT code, with the Γ point alone, a cutoff of 400 eV and the PAW files B, N and Si_GW. The starting structure and the spin came from an earlier search over sites, shapes and spins, in r²SCAN and HSE06 in our DFT code. HSE06 relaxed it at that spin, aiming at forces under 0.05 eV/Å. Each method was then made self-consistent at that one structure and spin, from HSE06's orbitals. The contact term includes VASP's perturbative term for the core's polarisation at B and N, which VASP finds with a GGA's potential in every method. It leaves out the frozen core's polarisation at Si. The calculation is scalar-relativistic, with no spin–orbit coupling, and so has no g shift and no orbital term. It has no vibrations either. Nuclear spins, moments and abundances are from EasySpin's table, after Stone (IAEA INDC(NDS)-0658 and 0650).", "lab_check": "For nuclei other than transition-metal guests' own, the method passed its check against 73 measured couplings of 45 centres: HSE06's median error in a coupling's size was 7%, with 65 within 30%. DD-PBE0's was 7%, r²SCAN's 10% and PBEsol's 19%. HSE06's median error in 16 measured quadrupole couplings' sizes was 8%, and 58 of 71 centres had the point group of their source's model. Signs weren't checked, and many of the measured values were read from abstracts or from others' tables. Another 8 measured centres have no finished calculation.", "known_error": "In tests in HSE06 on a few centres, the largest coupling of the atom with the most spin changed by up to 7% in a cell twice as large (5 centres, in SiC, AlN, Si₃N₄ and HfO₂), by up to 3% with a higher cutoff and finer grids (9 centres), and by under 1% when relaxed further (10). In the first two of those tests, weaker couplings changed by up to 11% and 6%. All of those were at the Γ point. For five more centres in smaller cells of InGaZnO₄, In₂O₃ and ZnO, three of them at a mean-value point, the higher cutoff and finer grids changed none by over 4%. In narrower gaps the spin reaches further, and the errors are larger: for Se⁺ in Si, in PBEsol, 512 sites on a mesh changed the nearest Si's coupling by about 20%, and a weaker one by over a factor of two. Each PAW file was tested on a few small radicals or free ions, against all-electron X2C in PySCF in the same functional, with the coupling's operator by our own code. Each isotope below has VASP's error in a for the worst test with s-like spin, and for the worst with pure p or d spin, whose a comes from polarisation alone, where there was such a test. Those errors are percentages of the all-electron HSE06 value, and a positive one lies on the side away from zero. With p or d spin, much of r²SCAN's and PBEsol's difference from HSE06 in a is this error in the core's treatment, so b and the atoms' spins compare the functionals more fairly. The field gradients weren't tested in that way. Quadrupole couplings of B, Zn, Ga, Ge and In may be somewhat off. Searching 61 defects again, with three times the random moves, found a lower state at 7 of their 183 stable charges (4%).", "definitions": "Couplings are for H = S·A·I, with the state's whole spin S, and include the sign of the isotope's magnetic moment. The isotropic part a is the contact term. The axial part b is half of the dipolar principal value of largest size, so an axial tensor has a + 2b along its axis and a − b across it. At g = 2, 28.0 MHz splits a line by 1 mT. Vzz is the electric field gradient's principal value of largest size, and η is |Vxx − Vyy|/|Vzz|. In the methods other than HSE06, b and Vzz are from the principal values whose axes lie nearest to HSE06's. An atom's spin is the net spin, in electrons, of all the space that is nearer to it than to any other atom, so a vacancy's is shared among its neighbours. The parts by angular momentum are those within its PAW sphere, which misses much of a diffuse orbital and can take in some of a neighbour's. Places are in Å from the defect's middle. They and the axes are in the Cartesian frame of the primitive cell below. A small v is a vacancy.", "notes": ["In the search this charge was never the lowest, at any Fermi level in the gap, so it would be seen only out of equilibrium, as after light or irradiation."], "structure_in_HSE06": {"in_words": "One B lies 0.64 Å from a 4-fold site of Si, with 3 N at 1.47 to 1.50 Å. A 3-fold site of N is empty, 2.37 Å from the B.", "atoms_as_element_x_y_z_spin": ["B -0.09 -1.18 0.00 0.02", "N 1.37 -1.28 0.00 0.01", "N -0.82 -1.16 1.31 0.00", "N -0.82 -1.16 -1.31 0.00", "Si 1.81 1.95 0.00 0.31", "Si -1.40 2.34 0.00 0.30"]}, "spin_on_all_atoms_by_element": {"HSE06": {"B": 0.02, "N": 0.34, "Si": 0.65}, "DD-PBE0": {"B": 0.02, "N": 0.34, "Si": 0.64}, "r²SCAN": {"B": 0.01, "N": 0.34, "Si": 0.64}, "PBEsol": {"B": 0.02, "N": 0.37, "Si": 0.61}}, "isotopes": {"¹¹B": {"I": "3/2", "γ/2π_MHz/T": 13.663, "Q_barn": 0.04059, "natural_abundance_percent": 80.1, "tests_on_radicals": {"with s-like spin": {"all_electron_a_in_HSE06_MHz": 375, "VASP's_error_percent": {"HSE06": 1, "r²SCAN": 2, "PBEsol": 4}}, "with pure p spin": {"all_electron_a_in_HSE06_MHz": -22.0, "VASP's_error_percent": {"HSE06": 99, "r²SCAN": -81, "PBEsol": 5}}, "VASP's_error_in_b_in_HSE06_percent": 2}}, "²⁹Si": {"I": "1/2", "γ/2π_MHz/T": -8.465, "natural_abundance_percent": 4.6832, "tests_on_radicals": {"with s-like spin": {"all_electron_a_in_HSE06_MHz": -416, "VASP's_error_percent": {"HSE06": 1, "r²SCAN": -5, "PBEsol": 2}}, "with pure p spin": {"all_electron_a_in_HSE06_MHz": -145, "VASP's_error_percent": {"HSE06": 3, "r²SCAN": -15, "PBEsol": 8}}, "VASP's_error_in_b_in_HSE06_percent": -1}}, "¹⁴N": {"I": "1", "γ/2π_MHz/T": 3.078, "Q_barn": 0.02044, "natural_abundance_percent": 99.632, "tests_on_radicals": {"with s-like spin": {"all_electron_a_in_HSE06_MHz": 127, "VASP's_error_percent": {"HSE06": 2, "r²SCAN": 13, "PBEsol": 5}}, "with pure p spin": {"all_electron_a_in_HSE06_MHz": 26.2, "VASP's_error_percent": {"HSE06": 6, "r²SCAN": 67, "PBEsol": 22}}, "VASP's_error_in_b_in_HSE06_percent": 3}}}, "about_the_shells": "No symmetry was imposed on the runs. The approximate point group has those of the crystal's operations that keep the nearby atoms within 0.07 Å (0.2 Å in a flexible network, if its bonds match), and the main spins and their couplings within 15%, in HSE06 or on a mesh if one was run. Spins and tensors are averaged over it, since the supercell and its k-point often have less symmetry than the defect. Where they split like nuclei by more than that, the group found is too low. A shell is the nuclei of one element that lie about as far from the defect's middle and whose principal values match within about 5% of the largest, by symmetry or by chance. Its values are their mean, and its place, neighbours and axis are those of one of them. Only the defect's own atoms, those with the most spin and the most strongly coupled are given, and none that lies nearly as close to the defect's image in the next cell. The values are for one frozen structure, whose spin can be gathered on fewer atoms than ESR finds. A real centre that hops or tunnels between like distortions shows their average, and one on another of the host's sites may differ.", "approximate_point_group": "Cs", "shells": [{"nucleus": "¹¹B", "count": 1, "role": "the defect's own", "place_Å": "-0.09 -1.18 0.00", "from_the_nearest_atom_with_the_most_spin_Å": 3.67, "neighbours": "3 N at 1.47 to 1.50 Å", "spin_on_each_atom": {"HSE06": 0.016, "DD-PBE0": 0.016, "r²SCAN": 0.014, "PBEsol": 0.017}, "spin_in_its_sphere_in_HSE06": {"p": -0.001}, "isotropic_a_MHz": {"HSE06": -0.02, "DD-PBE0": -0.02, "r²SCAN": 0.16, "PBEsol": -0.07}, "core's_part_of_a_in_HSE06_MHz": 0.13, "axial_b_MHz": {"HSE06": 0.61, "DD-PBE0": 0.6, "r²SCAN": 0.55, "PBEsol": 0.62}, "principal_values_in_HSE06_MHz": [1.2, -0.74, -0.51], "axis_of_b_in_HSE06": "0.10 0.99 0.00", "quadrupole_coupling_eQVzz/h_MHz": {"HSE06": 3.4, "DD-PBE0": 3.41, "r²SCAN": 3.39, "PBEsol": 3.09}, "η_in_HSE06": 0.03}, {"nucleus": "²⁹Si", "count": 2, "role": "the one with the most spin in HSE06", "place_Å": "1.81 1.95 0.00", "neighbours": "3 N at 1.69 to 1.70 Å", "spin_on_each_atom": {"HSE06": 0.306, "DD-PBE0": 0.306, "r²SCAN": 0.304, "PBEsol": 0.286}, "spin_in_its_sphere_in_HSE06": {"s": 0.025, "p": 0.066, "d": 0.015}, "isotropic_a_MHz": {"HSE06": -214, "DD-PBE0": -213, "r²SCAN": -244, "PBEsol": -226}, "axial_b_MHz": {"HSE06": -24.5, "DD-PBE0": -24.5, "r²SCAN": -24.9, "PBEsol": -23.1}, "principal_values_in_HSE06_MHz": [-263, -190, -189], "axis_of_b_in_HSE06": "0.93 0.36 0.00"}, {"nucleus": "¹⁴N", "count": 1, "place_Å": "1.51 3.62 -0.01", "from_the_nearest_atom_with_the_most_spin_Å": 1.69, "neighbours": "3 Si at 1.69 to 1.75 Å", "spin_on_each_atom": {"HSE06": 0.08, "DD-PBE0": 0.081, "r²SCAN": 0.081, "PBEsol": 0.08}, "spin_in_its_sphere_in_HSE06": {"s": 0.008, "p": 0.052}, "isotropic_a_MHz": {"HSE06": 21.8, "DD-PBE0": 21.8, "r²SCAN": 23.5, "PBEsol": 19.5}, "core's_part_of_a_in_HSE06_MHz": -3.73, "axial_b_MHz": {"HSE06": 4.15, "DD-PBE0": 4.15, "r²SCAN": 4.29, "PBEsol": 3.95}, "principal_values_in_HSE06_MHz": [30.1, 17.8, 17.6], "axis_of_b_in_HSE06": "0.72 0.69 0.00", "quadrupole_coupling_eQVzz/h_MHz": {"HSE06": -2.08, "DD-PBE0": -2.08, "r²SCAN": -2.0, "PBEsol": -1.92}, "η_in_HSE06": 0.1}, {"nucleus": "¹⁴N", "count": 1, "place_Å": "-2.66 1.20 0.00", "from_the_nearest_atom_with_the_most_spin_Å": 1.7, "neighbours": "3 Si at 1.70 to 1.76 Å", "spin_on_each_atom": {"HSE06": 0.035, "DD-PBE0": 0.035, "r²SCAN": 0.035, "PBEsol": 0.038}, "spin_in_its_sphere_in_HSE06": {"s": 0.004, "p": 0.022}, "isotropic_a_MHz": {"HSE06": 12.6, "DD-PBE0": 12.6, "r²SCAN": 13.8, "PBEsol": 12.5}, "core's_part_of_a_in_HSE06_MHz": -1.52, "axial_b_MHz": {"HSE06": 1.8, "DD-PBE0": 1.81, "r²SCAN": 1.86, "PBEsol": 1.82}, "principal_values_in_HSE06_MHz": [16.2, 10.9, 10.7], "axis_of_b_in_HSE06": "0.98 -0.17 0.00", "quadrupole_coupling_eQVzz/h_MHz": {"HSE06": -2.27, "DD-PBE0": -2.28, "r²SCAN": -2.19, "PBEsol": -2.11}, "η_in_HSE06": 0.23}, {"nucleus": "¹⁴N", "count": 2, "place_Å": "-1.33 3.20 1.46", "from_the_nearest_atom_with_the_most_spin_Å": 1.7, "neighbours": "3 Si at 1.70 to 1.75 Å", "spin_on_each_atom": {"HSE06": 0.037, "DD-PBE0": 0.037, "r²SCAN": 0.036, "PBEsol": 0.037}, "spin_in_its_sphere_in_HSE06": {"s": 0.003, "p": 0.023}, "isotropic_a_MHz": {"HSE06": 7.41, "DD-PBE0": 7.4, "r²SCAN": 8.46, "PBEsol": 6.03}, "core's_part_of_a_in_HSE06_MHz": -1.71, "axial_b_MHz": {"HSE06": 1.99, "DD-PBE0": 2.0, "r²SCAN": 2.05, "PBEsol": 1.91}, "principal_values_in_HSE06_MHz": [11.4, 5.47, 5.37], "axis_of_b_in_HSE06": "0.67 -0.53 -0.52", "quadrupole_coupling_eQVzz/h_MHz": {"HSE06": -2.28, "DD-PBE0": -2.29, "r²SCAN": -2.21, "PBEsol": -2.12}, "η_in_HSE06": 0.23}, {"nucleus": "¹⁴N", "count": 2, "place_Å": "2.52 1.41 1.44", "from_the_nearest_atom_with_the_most_spin_Å": 1.7, "neighbours": "3 Si at 1.70 to 1.76 Å", "spin_on_each_atom": {"HSE06": 0.026, "DD-PBE0": 0.026, "r²SCAN": 0.026, "PBEsol": 0.027}, "spin_in_its_sphere_in_HSE06": {"s": 0.002, "p": 0.016}, "isotropic_a_MHz": {"HSE06": 6.57, "DD-PBE0": 6.54, "r²SCAN": 7.42, "PBEsol": 5.68}, "core's_part_of_a_in_HSE06_MHz": -1.19, "axial_b_MHz": {"HSE06": 1.46, "DD-PBE0": 1.47, "r²SCAN": 1.5, "PBEsol": 1.44}, "principal_values_in_HSE06_MHz": [9.48, 5.14, 5.07], "axis_of_b_in_HSE06": "0.82 0.19 0.54", "quadrupole_coupling_eQVzz/h_MHz": {"HSE06": -2.3, "DD-PBE0": -2.3, "r²SCAN": -2.22, "PBEsol": -2.13}, "η_in_HSE06": 0.29}, {"nucleus": "²⁹Si", "count": 2, "place_Å": "-1.50 4.94 -1.46", "from_the_nearest_atom_with_the_most_spin_Å": 2.98, "neighbours": "4 N at 1.72 to 1.75 Å", "spin_on_each_atom": {"HSE06": 0.004, "DD-PBE0": 0.004, "r²SCAN": 0.004, "PBEsol": 0.004}, "spin_in_its_sphere_in_HSE06": {"s": 0.001, "p": 0.001, "d": 0.001}, "isotropic_a_MHz": {"HSE06": -7.64, "DD-PBE0": -7.63, "r²SCAN": -7.99, "PBEsol": -9.13}, "axial_b_MHz": {"HSE06": -0.49, "DD-PBE0": -0.49, "r²SCAN": -0.5, "PBEsol": -0.44}, "principal_values_in_HSE06_MHz": [-8.62, -7.23, -7.06], "axis_of_b_in_HSE06": "0.04 0.99 0.15"}, {"nucleus": "¹⁴N", "count": 2, "place_Å": "0.08 1.17 -2.77", "from_the_nearest_atom_with_the_most_spin_Å": 3.36, "neighbours": "3 Si at 1.73 to 1.75 Å", "spin_on_each_atom": {"HSE06": 0.023, "DD-PBE0": 0.023, "r²SCAN": 0.024, "PBEsol": 0.025}, "spin_in_its_sphere_in_HSE06": {"s": 0.001, "p": 0.01}, "isotropic_a_MHz": {"HSE06": 1.11, "DD-PBE0": 1.1, "r²SCAN": 1.68, "PBEsol": 0.72}, "core's_part_of_a_in_HSE06_MHz": -0.79, "axial_b_MHz": {"HSE06": 0.93, "DD-PBE0": 0.94, "r²SCAN": 1.09, "PBEsol": 1.0}, "principal_values_in_HSE06_MHz": [2.97, 0.18, 0.17], "axis_of_b_in_HSE06": "-0.01 0.03 1.00", "quadrupole_coupling_eQVzz/h_MHz": {"HSE06": -1.99, "DD-PBE0": -2.0, "r²SCAN": -1.94, "PBEsol": -1.81}, "η_in_HSE06": 0.1}], "agreement_between_methods": {"about": "Each is against HSE06. The overlap is 1 − Σ|s − s′|/Σ(|s| + |s′|) over all atoms, and is 1 where their spins are the same. The counts and the mean are over the shells above that have a principal value of 5 MHz or more in HSE06, and the mean is of the changes' sizes, in the principal value whose axis lies nearest to that of HSE06's largest. DD-PBE0 has nearly HSE06's share of exact exchange in this host, so their agreement is little test.", "DD-PBE0": {"overlap_of_the_atoms'_spins": 1.0, "shells_with_the_same_sign_of_a": "6 of 6", "same_strongest_shell": true, "mean_change_in_the_largest_principal_value_percent": 0}, "r²SCAN": {"overlap_of_the_atoms'_spins": 0.99, "shells_with_the_same_sign_of_a": "6 of 6", "same_strongest_shell": true, "mean_change_in_the_largest_principal_value_percent": 8}, "PBEsol": {"overlap_of_the_atoms'_spins": 0.96, "shells_with_the_same_sign_of_a": "6 of 6", "same_strongest_shell": true, "mean_change_in_the_largest_principal_value_percent": 9}}, "host_crystal": {"space_group": "P6_3/m", "primitive_cell_Å": ["0.0000 0.0000 -2.9061", "3.8027 -6.5865 0.0000", "-7.6055 0.0000 0.0000"], "supercell_matrix": [[0, 2, 1], [0, 1, -1], [-4, -1, 0]], "nearest_image_Å": 13.2}, "run_times": ["a rough start in PBEsol or PBEsol+U, an HSE06 relaxation, and the couplings in HSE06 and then in the three other methods, in VASP (167 atoms): 3,461 s on 16 vCPUs (AMD EPYC)."]}